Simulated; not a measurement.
{"formula": "BiCu2InSe4", "space_group": "I-42m", "property": "band gap under pressure", "method": {"name": "r²SCAN+rVV10, from cells of slightly less and more volume with the shape and atoms relaxed, at 0 K", "program": "dft", "known_error": "In our tests of r²SCAN on nine mostly stiff crystals without moments, the gap's dE/d ln V was on average 1.0 eV from the measured one and its dE/dP 7 meV per GPa, though a soft crystal's error per GPa can be many times that."}, "notes": ["The slopes leave out spin–orbit coupling, which can change them.", "The remaining notes are on the crystal's structure and ground state.", "r²SCAN+rVV10 puts Cu's and Ag's filled d levels too high, so such a compound's gap is typically 0.6 to 1.1 eV too narrow, and can close.", "With spin–orbit coupling a gap in r²SCAN+rVV10 is usually too narrow, so it needn't be nearer the real one than the gap without."], "caution": "Some of these results are doubtful; see the notes after them.", "values": {"gap_slope_with_pressure_meV_per_GPa": -4.1, "gap_slope_with_log_volume_eV": 0.25, "least_direct_gap_slope_with_log_volume_eV": -0.5, "hydrostatic_bulk_modulus_GPa": 60.5}, "structure": {"cell": {"a": 5.967, "c": 11.597}, "sites": [["Bi", "2a", 0, 0, 0], ["Cu", "4d", 0, 0.5, 0.25], ["In", "2b", 0, 0, 0.5], ["Se", "8i", 0.233, 0.233, 0.3522]], "relaxed_in": "r²SCAN+rVV10", "starting_structure": "a calculated one from the Alexandria database"}, "ground_state": {"method": "r²SCAN+rVV10", "program": "dft", "energy_above_hull_meV_per_atom": 90, "band_gap_eV": 0.82, "band_gap_with_spin_orbit_eV": 0.44, "magnetic_order": "none"}, "notes_on_the_results": {"notes": ["With 2% less and more volume (steps of 0.02 in ln V), and the shape and atoms relaxed, the pressure changes by +1.27 and −1.15 GPa, which is a bulk modulus of 60.5 GPa. Each 1% of volume changes a by 0.30% and c by 0.40%.", "The r²SCAN+rVV10 gap changes by −6 meV when squeezed and by +4 meV when stretched, so dE/d ln V is 0.25 eV and dE/dP is −4.1 meV per GPa.", "The least direct gap changes by +9 meV when squeezed and by −11 meV when stretched, so its dE/d ln V is −0.50 eV and its dE/dP is 8.3 meV per GPa.", "In this method a strain lowers the structure's energy, so it is mechanically unstable, and these results are for it with its symmetry kept.", "A slope of under 1 eV in the volume is within the method's error, so even its sign is unsure."]}, "run_times": {"this_property": ["r²SCAN+rVV10 relaxation in a fixed cell, 5 runs (8 atoms, 200 k-points): from 6 s (2 steps) to 24 s (4 steps) on 16 vCPUs, summing to 63 s.", "r²SCAN+rVV10 single point with band energies, 3 runs (8 atoms, bands at 41 k-points): from 36 s (5×5×5 k-mesh) to 37 s (147 k-points) on 4 vCPUs (Intel Xeon), summing to 1.8 min.", "Together these used 24 vCPU-minutes."]}}